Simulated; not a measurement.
{"formula": "GdCrB4", "space_group": "Pbam", "property": "Mössbauer parameters", "of": {"nucleus": "155Gd"}, "method": {"name": "r²SCAN", "program": "dft", "known_error": "In our tests its isomer shifts missed 17 measured ones by 0.02 mm/s on average, of a range of 0.7."}, "notes": ["The parameters are for atoms at rest. Velocities are for the γ ray of 86.5 keV. The coupling is eQVzz, for the ground level's tabulated quadrupole moment Q of +1270 mb (Stone, IAEA, INDC(NDS)-0833, 2021).", "The isomer shift is against a source in SmPd₃, from the density at the nucleus by a straight line that is fitted to the measured shifts of 17 sites. Thirteen of those sites are in closely related silicides, and none is in an oxide. In our tests on three metals, Vzz was 0.4 to 1.6 times the measured one.", "Spin–orbit coupling is left out, which can move the gradients at and beside Gd. In our tests it moved some heavy elements' by next to nothing, and Bi's in Bi₂Se₃ by over half.", "The gradients are those of the magnetic state, whose order, uneven filling of the orbitals or slight distortion can give a site a gradient or an asymmetry that the structure's symmetry forbids.", "The remaining notes are on the crystal's structure and ground state.", "r²SCAN can give a metal moments that are too large, or that the real one lacks, and can choose the wrong order."], "caution": "The crystal's structure or ground state is in some doubt; see the notes after the results.", "values": {"sites": {"Gd": {"isomer_shift_mm_per_s": 0.48, "quadrupole_coupling_mm_per_s": -2.32, "Vzz_1e21_V_per_m2": -5.27, "asymmetry": 0.77, "Vzz_axis": "at 43° to its shortest bond (to B)"}}}, "structure": {"cell": {"a": 5.974, "b": 11.537, "c": 3.484}, "sites": [["Gd", "4g", 0.1237, 0.1514, 0], ["Cr", "4g", 0.126, 0.4174, 0], ["B", "4h", 0.025, 0.6905, 0.5], ["B", "4h", 0.1125, 0.5463, 0.5], ["B", "4h", 0.1388, 0.9677, 0.5], ["B", "4h", 0.219, 0.8158, 0.5]], "relaxed_in": "r²SCAN", "starting_structure": "a calculated one from the Materials Project"}, "ground_state": {"method": "r²SCAN", "program": "dft", "energy_above_hull_meV_per_atom": 0, "magnetic_order": "antiferromagnetic", "kind_of_order_is_decided_in_this_method": false}, "notes_on_the_results": {"notes": ["No hyperfine field is given, since in our tests at Eu and Gd its contact part was 3 to 8 times the whole measured field.", "The remaining notes are on the crystal's structure and ground state.", "The magnetic order is undecided, since the lowest states are too close to rank with confidence."]}, "run_times": {"this_property": ["r²SCAN single point with electric field gradients, 2 runs (24 atoms, spin-polarised): 90 s (360 k-points) and 3.3 min (810 k-points) on 16 vCPUs (AMD EPYC)."]}}